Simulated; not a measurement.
{"formula": "ZrTiAuIn", "space_group": "P4mm", "property": "Bader charges", "method": {"name": "r²SCAN, with Bader's analysis of the density", "program": "our DFT code", "known_error": "In our tests on over 100 crystals, our DFT code's and VASP's mean charges of an element differed by 0.01 e in the median, and by about 0.3 e at most, in perchlorates, where our DFT code's match a calculation with all the electrons."}, "notes": ["A Bader charge is not an oxidation state: in a salt it's usually smaller, and in an alloy it also counts how the atoms share the space.", "Our own script averages the atoms' charges, and gives any maximum of the density on a bond between two like atoms of a non-metal or metalloid to those atoms.", "Electrons between the atoms, as in an electride, count as an atom's unless the density has a maximum there.", "The values leave out spin–orbit coupling.", "The remaining notes are on the crystal's structure and ground state.", "r²SCAN can give a metal moments that are too large, or that the real one lacks, and can choose the wrong order."], "caution": "The crystal's structure or ground state is in some doubt; see the notes after the results.", "values": {"mean_charges_e": {"Zr": 1.1, "Ti": 1.2, "Au": -1.42, "In": -0.88}, "mean_basin_volumes_Å3": {"Zr": 16.5, "Ti": 12.3, "Au": 23.9, "In": 24.9}}, "structure": {"cell": {"a": 3.051, "c": 8.322}, "sites": [["Zr", "1a", 0, 0, 0], ["Ti", "1a", 0, 0, 0.4694], ["Au", "1b", 0.5, 0.5, 0.2496], ["In", "1b", 0.5, 0.5, 0.7245]], "relaxed_in": "r²SCAN", "starting_structure": "a calculated one from the Alexandria database"}, "ground_state": {"method": "r²SCAN", "program": "our DFT code", "energy_above_hull_meV_per_atom": 99, "magnetic_order": "ferromagnetic", "kind_of_order_is_decided_in_this_method": false}, "notes_on_the_results": {"notes": ["The remaining notes are on the crystal's structure and ground state.", "The magnetic order is undecided, since the lowest states are too close to rank with confidence."]}, "run_times": {"this_property": ["Our DFT code, r²SCAN single point with Bader charges (4 atoms, 3,072 k-points, spin-polarised): 3.6 min on 4 vCPUs (Intel Xeon)."]}}